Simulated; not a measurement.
{"formula": "BaSrCo2O6", "space_group": "P-6m2", "property": "band gap and magnetic moments under pressure", "method": {"name": "r²SCAN+U (U = 2.3 eV on Co), from cells of slightly less and more volume with the shape and atoms relaxed, at 0 K", "program": "dft", "known_error": "In our tests of r²SCAN on nine mostly stiff crystals without moments, the gap's dE/d ln V was on average 1.0 eV from the measured one and its dE/dP 7 meV per GPa, though a soft crystal's error per GPa can be many times that, and those tests say nothing of a magnet's slopes."}, "notes": ["The remaining notes are on the crystal's structure and ground state.", "In our tests on oxides, the gap in r²SCAN with a U missed measured ones by 0.5 eV on average, and was about as often too wide as too narrow.", "r²SCAN+U can choose the wrong magnetic order, or give one to a crystal that really has none."], "caution": "Some of these results are doubtful; see the notes after them.", "values": {"gap_slope_with_pressure_meV_per_GPa": -34.1, "gap_slope_with_log_volume_eV": 3.32, "least_direct_gap_slope_with_log_volume_eV": 3.65, "log_moment_slope_with_log_volume": 0.95, "hydrostatic_bulk_modulus_GPa": 97.4}, "structure": {"cell": {"a": 5.547, "c": 4.736}, "sites": [["Ba", "1a", 0, 0, 0], ["Sr", "1d", "1/3", "2/3", 0.5], ["Co", "2i", "2/3", "1/3", 0.2496], ["O", "3j", 0.5153, 0.4847, 0], ["O", "3k", 0.8172, 0.1828, 0.5]], "relaxed_in": "r²SCAN+U (U = 2.3 eV on Co)", "starting_structure": "a calculated one from the Materials Project"}, "ground_state": {"method": "r²SCAN+U", "program": "dft", "energy_above_hull_meV_per_atom": 21, "band_gap_eV": 1.35, "magnetic_order": "ferromagnetic", "kind_of_order_is_decided_in_this_method": false}, "notes_on_the_results": {"notes": ["With 2% less and more volume (steps of 0.02 in ln V), and the shape and atoms relaxed, in the same magnetic order, the pressure changes by +2.04 and −1.85 GPa, which is a bulk modulus of 97.4 GPa. Each 1% of volume changes a by 0.37% and c by 0.27%.", "The r²SCAN+U gap changes by −68 meV when squeezed and by +65 meV when stretched, so dE/d ln V is 3.32 eV and dE/dP is −34.1 meV per GPa.", "The least direct gap changes by −76 meV when squeezed and by +69 meV when stretched, so its dE/d ln V is 3.65 eV and its dE/dP is −37.5 meV per GPa.", "The integral of the spin density's size, which is 0.26 μB per atom, changes by −1.87% when squeezed and by +1.92% when stretched, so d ln m/d ln V is 0.95. The net moment doesn't change.", "Its elastic constants didn't settle whether the structure is mechanically stable, and these results are for it with its symmetry kept.", "The remaining notes are on the crystal's structure and ground state.", "The magnetic order is undecided, since the lowest states are too close to rank with confidence."]}, "run_times": {"this_property": ["r²SCAN+U relaxation in a fixed cell, 6 runs (10 atoms, 288 k-points, spin-polarised): from 18 s (1 step) to 87 s (5 steps) on 16 vCPUs (AMD EPYC), summing to 3.4 min.", "r²SCAN+U single point with band energies, 3 runs (10 atoms, 288 k-points, spin-polarised): from 17 s (bands at 57 k-points) to 21 s (bands at 54 k-points) on 16 vCPUs (AMD EPYC), summing to 57 s.", "Together these used 69 vCPU-minutes."]}}